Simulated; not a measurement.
{"formula": "LaNiO3", "space_group": "R-3c", "property": "plasma frequency and Fermi velocity", "method": {"name": "r²SCAN+U (U = 2.4 eV on Ni)", "program": "The DFT code and BoltzTraP2 26.3.1", "known_error": "In our tests on 28 metals, its plasma frequencies missed the measured ones by 13% in the median and were mostly too high, most of all in the magnets Fe and FeSn, at 1.7 and 2.6 times the measured."}, "notes": ["These figures depend on the U, and this method can leave a real Mott insulator metallic.", "These are the figures of the magnetic order that is given, and can change much with that order.", "The remaining notes are on the crystal's structure and ground state.", "r²SCAN+U can choose the wrong magnetic order, or give one to a crystal that really has none."], "caution": "Some of these results are doubtful; see the notes after them.", "structure": {"cell": {"a": 5.484, "c": 13.115}, "sites": [["La", "6a", 0, 0, 0.25], ["Ni", "6b", 0, 0, 0], ["O", "18e", 0.446, 0, 0.25]], "relaxed_in": "r²SCAN+U (U = 2.4 eV on Ni)", "starting_structure": "a measured one from the Crystallography Open Database"}, "values": {"plasma_frequency_eV": null, "rms_fermi_velocity_1e5_m_per_s": null, "resistivity_times_mean_free_path_1e-16_ohm_m2": null, "spin_polarisation_of_current_percent": null}, "ground_state": {"method": "r²SCAN+U", "program": "dft", "energy_above_hull_meV_per_atom": 0, "magnetic_order": "ferromagnetic"}, "notes_on_the_results": {"notes": ["BoltzTraP2 interpolated the bands from 1313 irreducible k-points. The sums over the Fermi surface are at 300 K, without spin–orbit coupling. The plasma frequency is Drude's, unscreened. All electrons are taken to have one mean free path λ, which isn't calculated. Correlations that make electrons heavier are left out. The figures below failed a check, so they are only a guide, and aren't given as values.", "The plasma frequency is 2.71 eV in the ab plane and 2.72 along c, with a root mean square of 2.71. The root-mean-square velocity is 4.81 × 10⁵ m/s.", "The resistivity times λ is 35.9 × 10⁻¹⁶ Ω m² in the ab plane and 35.1 along c, with a harmonic mean of 35.6.", "The mean plasma frequency is 2.71 eV for the majority spin and 0.00 eV for the minority spin, which add in squares. In these sums the two spins have 0.14 and 0.00 states per eV and atom. With one relaxation time, the current's spin polarisation is 100%, in favour of the majority spin.", "These figures fail our check of the slopes at some points, where the interpolated ones are about 11% too shallow.", "The remaining notes are on the crystal's structure and ground state.", "The Ni ions lie on a symmetry axis and, by a rough count from the net moment, may have their d level partly filled, and no run started from a Jahn–Teller distortion that alternates from ion to ion. So r²SCAN+U could have missed a gap that needs such a distortion, or an order of the orbitals or charges.", "The crystal comes out as a metal with its U, which suits insulators: a U favours moments, and an order of charges or orbitals that would open a gap can be missed."]}, "run_times": {"this_property": ["r²SCAN+U single point with band energies, 8 runs (10 atoms, 9×9×9 k-mesh, spin-polarised): from 12 s (bands at 85 k-points) to 53 s (bands at 320 k-points) on 16 vCPUs (AMD EPYC), summing to 3.8 min.", "BoltzTraP2, band interpolation and Boltzmann transport, 4 runs (10 atoms, 4 bands): from 5 s (85 irreducible k-points) to 15 s (1,313 irreducible k-points) on 4 vCPUs (AMD EPYC), summing to 32 s.", "Together these used 62 vCPU-minutes."]}}